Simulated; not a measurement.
{"formula": "BiCu2Br6", "space_group": "P-1", "property": "relaxed structure and formation energy", "method": {"name": "r²SCAN+U+rVV10 (U = 3 eV on Cu)", "program": "dft", "known_error": "On oxides, oxysalts and halides of mono- and divalent Cu in our tests, each left out of the fit of its elements' energies, it missed measured formation enthalpies by 0.02 eV per atom on average. Its competing phases and elements may have used any of our builds. Put on one zero, their energies agreed within 0.13 meV per atom in nine of ten, but about one magnetic run in fifty ended in another state."}, "notes": ["The values with spin–orbit coupling rest on a further run, with no atom moved and the spins started along c. All the others leave it out. In our tests on four compounds of Pb, formation energies lay 0.12 eV per atom below measured enthalpies on average without the coupling, and 0.03 below with it.", "The hull is built from a list of measured and predicted phases of these elements, in the same method. Most of those were relaxed by a learned potential and then loosely by DFT, which in a few left the potential's cell as it was.", "The energies of the metals with a U, and of O₂, F₂ and Cl₂, each have a shift that is fitted to measured formation enthalpies.", "A label such as Br1 counts that element's sites, in the structure's order.", "Our list of phases has no other structure of this formula, so none was compared.", "Its gap is called direct or indirect in the zone of the magnetic cell, which is twice as large as the crystal's primitive cell and folds its bands.", "r²SCAN+U+rVV10 can choose the wrong magnetic order, or give one to a crystal that really has none.", "With a U, an order of the d orbitals can distort a crystal far more than it really does."], "caution": "Some of these results are doubtful; see the notes after them.", "values": {"formation_energy_eV_per_atom": -0.581, "energy_above_hull_meV_per_atom": 46, "band_gap_eV": 0.32, "gap_is_direct": false, "least_direct_gap_eV": 0.37, "density_g_per_cm3": 5.16, "volume_Å3_per_atom": 29.18, "magnetic_order": "antiferromagnetic", "kind_of_order_is_decided_in_this_method": true, "net_moment_μB_per_formula_unit": 0.0, "formation_energy_with_spin_orbit_eV_per_atom": -0.539, "band_gap_with_spin_orbit_eV": 0.3, "dimensions_of_bonding": 2, "is_polar": false, "nearest_neighbours_Å": {"Cu–Br": 2.36, "Bi–Br": 2.86}, "neighbours": {"Bi": "6 Br (2 at 2.86, 2 at 2.87 and 2 at 2.88 Å) [BiBr₆ octahedron]", "Cu": "4 Br at 2.36 to 2.68 Å [CuBr₄, with angles of 97 to 147°]", "Br1": "1 Cu at 2.37 Å and 1 Bi at 2.87 Å (Cu–Br–Bi 107°)", "Br2": "3 Cu (1 at 2.36, 1 at 2.45 and 1 at 2.68 Å)", "Br3": "2 Bi at 2.86 and 2.88 Å (87° apart)"}, "shortest_distances_of_other_pairs_Å": {"Cu–Cu": 3.11, "Bi–Bi": 3.96}, "lowest_mixture_of_other_formulas": [{"formula": "BiBr3", "space_group": "C2/m", "share_of_atoms": 0.444, "formation_energy_eV_per_atom": -0.814, "structure_is_from": "the Materials Project"}, {"formula": "Cu3Br4", "space_group": "P-43m", "share_of_atoms": 0.389, "formation_energy_eV_per_atom": -0.489, "structure_is_from": "OQMD"}, {"formula": "CuBr2", "space_group": "C2/m", "share_of_atoms": 0.167, "formation_energy_eV_per_atom": -0.451, "structure_is_from": "the Materials Project"}], "energy_above_that_mixture_meV_per_atom": 46}, "structure": {"cell": {"a": 3.964, "b": 7.626, "c": 9.126, "alpha": 78.33, "beta": 80.54, "gamma": 78.59}, "sites": [["Bi", "1a", 0, 0, 0], ["Cu", "2i", 0.2483, 0.6106, 0.3841], ["Br", "2i", 0.0887, 0.0975, 0.6776], ["Br", "2i", 0.2139, 0.5826, 0.658], ["Br", "2i", 0.3918, 0.271, 0.0227]], "relaxed_in": "r²SCAN+U+rVV10 (U = 3 eV on Cu)", "before_relaxation": {"source": "a calculated one from the Alexandria database", "space_group": "C2/m", "cell": {"a": 15.91, "b": 3.92, "c": 10.513, "beta": 102.83}, "sites": [["Bi", "2a", 0, 0, 0], ["Cu", "4i", 0.2027, 0, 0.3419], ["Br", "4i", 0.0517, 0, 0.2843], ["Br", "4i", 0.2112, 0, 0.644], ["Br", "4i", 0.3704, 0, 0.0185]]}}, "notes_on_the_results": {"notes": ["DFT reaches this structure both by itself and after a learned potential has taken the relaxation's first steps. No distortion of lower symmetry was looked for, except any that an order of spins or orbitals brings, so the crystal may be unstable against one.", "The crystal's relaxation began in space group C2/m with 9 atoms in the primitive cell, and didn't keep that symmetry.", "Through its 6 Br, Bi shares edges with 2 Bi, and corners with 2 Cu. Through its 4 Br, Cu shares edges with 2 Cu, and corners with 1 Bi and 2 Cu (Cu–Br–Cu 103°).", "The strongest bonds, judged by their lengths, form layers, and the shortest contact between those is Br–Br at 3.67 Å.", "The formation energy is relative to rhombohedral Bi, Cu's fitted energy and solid Br₂.", "Against the structure on which the magnetic orders were first compared, the lowest one's relaxation strains the crystal by up to 10.9% and shifts atoms by up to 0.56 Å.", "Occupations of the d shells' natural orbitals, out of 1 for each spin, with U = 3 eV on Cu: Cu, majority 1.00 × 3, 0.99 × 2 and minority 1.00 × 4, 0.75.", "The electrons with a U may settle in several states, and this is the lowest that a search found in this cell. The orbitals with a U have less symmetry than the starting structure, and the atoms were free to follow.", "Spin–orbit coupling changes the gap by at most a third, and on average narrows the direct gaps by under a third of the least one, so the bands are taken not to be inverted by it.", "Where a spin is spread over several atoms, as here, the gap in r²SCAN+U+rVV10 was mostly from a tenth to nearly all of HSE06's in our tests."]}, "run_times": {"relaxation_and_ground_state": ["The learned potential PET-MAD, first guess at the structure, which DFT may not use (9 atoms): 16 s on 4 vCPUs (AMD EPYC).", "r²SCAN+U+rVV10 single point, 8 runs (9 atoms): from 10 s to 21 s (both of those: 36 k-points, spin-polarised) on 4 vCPUs (Intel Xeon), summing to 1.8 min.", "r²SCAN+U+rVV10 single point, 51 runs (spin-polarised): from 6 s (9 atoms, 120 k-points, light settings) to 58 s (9 atoms, 108 k-points, light settings) on 16 vCPUs (Intel Xeon), summing to 13 min.", "r²SCAN+U+rVV10 search for the lowest filling of the orbitals, 4 runs (spin-polarised, light settings): from 24 s (9 atoms, 10 k-points) to 99 s (9 atoms, 12 k-points) on 4 vCPUs (Intel Xeon), summing to 3.8 min.", "r²SCAN+U+rVV10 relaxation, 18 runs (spin-polarised): from 10 s (9 atoms, 60 k-points, 2 steps) to 4.9 min (36 atoms, 45 k-points, 13 steps) on 16 vCPUs (Intel Xeon), summing to 22 min.", "r²SCAN+U+rVV10 single point with band energies, 3 runs (18 atoms, spin-polarised): from 15 s (30 k-points, bands at 12 k-points) to 2.5 min (240 k-points, bands at 180 k-points) on 16 vCPUs (Intel Xeon), summing to 4.2 min.", "r²SCAN+U+rVV10+SOC single point with band energies, 2 runs (18 atoms, 30 k-points): 49 s (bands at 12 k-points) and 62 s (with a search for the band edges over many further k-points) on 16 vCPUs (Intel Xeon).", "Together these used 11 vCPU-hours."]}}